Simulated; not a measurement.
{"formula": "LaZnFeSnO6", "space_group": "Pc", "property": "Bader charges", "method": {"name": "r²SCAN+U (U = 2.5 eV on Fe), with Bader's analysis of the density", "program": "our DFT code", "known_error": "In our tests on over 100 crystals, our DFT code's and VASP's mean charges of an element differed by 0.01 e in the median, and by about 0.3 e at most, in perchlorates, where our DFT code's match a calculation with all the electrons."}, "notes": ["A Bader charge is not an oxidation state: in a salt it's usually smaller, and in an alloy it also counts how the atoms share the space.", "Our own script averages the atoms' charges, and gives any maximum of the density on a bond between two like atoms of a non-metal or metalloid to those atoms.", "The values leave out spin–orbit coupling.", "The remaining notes are on the crystal's structure and ground state.", "In our tests on oxides, the gap in r²SCAN with a U missed measured ones by 0.5 eV on average, and was about as often too wide as too narrow.", "r²SCAN+U can choose the wrong magnetic order, or give one to a crystal that really has none."], "values": {"mean_charges_e": {"La": 2.16, "Zn": 1.31, "Fe": 1.93, "Sn": 2.53, "O": -1.32}, "mean_basin_volumes_Å3": {"La": 17.2, "Zn": 11.0, "Fe": 7.9, "Sn": 9.9, "O": 12.9}}, "structure": {"cell": {"a": 5.435, "b": 5.812, "c": 9.509, "beta": 124.7}, "sites": [["La", "2a", 0, 0.1948, 0], ["Zn", "2a", 0.4967, 0.1426, 0.4953], ["Fe", "2a", 0.7396, 0.2781, 0.2526], ["Sn", "2a", 0.2272, 0.2753, 0.7436], ["O", "2a", 0.0845, 0.0501, 0.3012], ["O", "2a", 0.3831, 0.4354, 0.2058], ["O", "2a", 0.4734, 0.0683, 0.6909], ["O", "2a", 0.5629, 0.2318, 0.0017], ["O", "2a", 0.8482, 0.2219, 0.4964], ["O", "2a", 0.9741, 0.455, 0.7988]], "relaxed_in": "r²SCAN+U (U = 2.5 eV on Fe)", "starting_structure": "a calculated one from the Alexandria database"}, "ground_state": {"method": "r²SCAN+U", "program": "our DFT code", "energy_above_hull_meV_per_atom": 120, "magnetic_order": "antiferromagnetic"}, "run_times": {"this_property": ["Our DFT code, r²SCAN+U single point with Bader charges (40 atoms, 96 k-points, spin-polarised): 97 s on 16 vCPUs (AMD EPYC)."]}}